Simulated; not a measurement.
{"formula": "Ca3Cu7Ag2", "space_group": "R-3m", "property": "orbital make-up of the electronic states", "method": {"name": "r²SCAN, with Löwdin's projections of the states", "program": "our DFT code", "known_error": "In our tests on 61 crystals, our DFT code and VASP agreed within 0.05 eV on a centre and 1 point on a share nine times in ten, but another choice of orbitals often changes a share by 10 to 60% of itself, and typically moves a centre by 0.1 eV, or by 0.3 for an early metal's d and 0.7 for a metal's p."}, "notes": ["Our DFT code projects the states on free atoms' orbitals, made orthogonal by Löwdin's method, and our own script averages over energy, so counts and shares are approximate.", "A shell's centre is the mean energy of the middle 80% of its filled states, over all its element's atoms, and its marks are the means around their 10% and 90% points. Its count includes its share of the bonds, so a formally empty shell has one too.", "Energies are from the Fermi level, and states are counted down to −12 eV. A shell may have gaps between its marks, so its centre is a mean and needn't be a level. Weight in a distant band can pull a mark far out, and the centre too.", "Densities of states are of both spins, and are converged to about 5%, except beside narrow peaks and in dips. Those at the Fermi level are averaged over about 0.1 eV, so beside a steep edge they take in its tail.", "The empty d shell of Ca is projected on for the shares, and not for the counts.", "The d shell of Ca is wide enough to take in part of the neighbours' states, so its weight at the Fermi level can be too high."], "caution": "Some of these results are doubtful; see the notes after them.", "values": {"filled_shells": {"Cu 3d": {"electrons_per_atom": 9.8, "centre_eV": -3.0, "lower_mark_eV": -3.9, "upper_mark_eV": -2.2}, "Ag 4d": {"electrons_per_atom": 9.9, "centre_eV": -5.41, "lower_mark_eV": -6.0, "upper_mark_eV": -3.7}}, "states_at_the_fermi_level_per_eV_per_atom": 0.34, "mean_states_per_eV_per_atom_in_ranges_from_the_fermi_level": {"−1.5 to 0 eV": 0.34, "−0.3 to 0 eV": 0.39, "0 to 0.3 eV": 0.38, "0 to 1.5 eV": 0.47}, "shares_at_the_fermi_level_percent": {"Ca 3d": 29, "Cu 3d": 15, "Ag 4d": 2, "the rest": 54}, "states_at_the_fermi_level_per_eV_per_atom_of_its_element": {"Ca 3d": 0.4, "Cu 3d": 0.088, "Ag 4d": 0.031}}, "structure": {"cell": {"a": 5.226, "c": 25.773}, "sites": [["Ca", "3a", 0, 0, 0], ["Ca", "6c", 0, 0, 0.1411], ["Cu", "3b", 0, 0, 0.5], ["Cu", "18h", 0.1651, 0.8349, 0.4191], ["Ag", "6c", 0, 0, 0.332]], "relaxed_in": "r²SCAN", "starting_structure": "a calculated one from the Alexandria database"}, "ground_state": {"method": "r²SCAN", "program": "our DFT code", "energy_above_hull_meV_per_atom": 67, "magnetic_order": "none"}, "notes_on_the_results": {"notes": ["Within 1.5 eV of the Fermi level the density of states, per eV and atom and averaged over about 0.1 eV, is highest (0.56) at +0.85 eV. Within 1.5 eV of the Fermi level it is lowest (0.27) at −1.05 eV.", "The rest of the states lies in shells that aren't named, such as most elements' outer s, or in no orbital, as between the atoms. At the Fermi level it is so large that the named shells are a poor description. Most metals' empty p shells aren't projected on, so their neighbours' counts and shares take in part of that weight."]}, "run_times": {"this_property": ["Our DFT code, r²SCAN single point with density of states, 2 runs (12 atoms, 8×8×8 k-mesh, 15×15×15 k-mesh for the density of states): 91 s each on 16 vCPUs (Intel Xeon).", "Of these, the runs added for the analysis of the shells (methods run: r²SCAN) used 24 vCPU-minutes.", "Of these, the runs added for the analysis of the Fermi level (methods run: r²SCAN) used 24 vCPU-minutes.", "A calculation may also rest on runs that weren't added for it."]}}